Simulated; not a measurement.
{"formula": "SrSn3Se4", "space_group": "Pm", "property": "spontaneous polarisation and its reversal", "method": {"name": "r²SCAN+rVV10, with a search for a non-polar structure from which the Berry phase could be followed, at 0 K", "program": "The DFT code, with our own scripts for that search", "known_error": "In our tests on eight crystals a second program repeated the reference's energy within about 4 meV per atom, but those references all had sound paths to their crystals, and lay less than 200 meV per atom above them."}, "notes": ["The reference was relaxed with its symmetry held, and is given with its own axes, origin and order of sites.", "References were sought only in the crystal's primitive cell. An antipolar order that needs a larger cell wasn't tried, and could lie far lower, even below the crystal.", "The values leave out spin–orbit coupling."], "caution": "The crystal's structure or ground state is in some doubt; see the notes after the results.", "values": {"spontaneous_polarisation_μC_per_cm2": null, "switching_barrier_upper_bound_meV_per_atom": null, "polar_well_depth_upper_bound_meV_per_atom": 14.8, "ideal_switching_field_upper_bound_MV_per_cm": null, "reference_energy_above_the_crystal_meV_per_atom": 14.8, "reference_structure": {"space_group": "P2/m", "cell": {"a": 4.31, "b": 4.276, "c": 12.157, "beta": 90.77}, "sites": [["Sr", "1a", 0, 0, 0], ["Sn", "1c", 0, 0, 0.5], ["Sn", "2n", 0.4863, 0.5, 0.7472], ["Se", "1e", 0.5, 0.5, 0], ["Se", "1h", 0.5, 0.5, 0.5], ["Se", "2m", 0.0332, 0, 0.7454]]}}, "structure": {"cell": {"a": 4.446, "b": 4.222, "c": 11.818, "beta": 91.96}, "sites": [["Sr", "1a", 0, 0, 0], ["Sn", "1a", 0.2247, 0, 0.5064], ["Sn", "1b", 0.5238, 0.5, 0.7308], ["Sn", "1b", 0.7349, 0.5, 0.2398], ["Se", "1a", 0.3324, 0, 0.2499], ["Se", "1a", 0.9318, 0, 0.7358], ["Se", "1b", 0.4928, 0.5, 0.9598], ["Se", "1b", 0.8277, 0.5, 0.4642]], "relaxed_in": "r²SCAN+rVV10", "starting_structure": "a calculated one from the Open Quantum Materials Database"}, "ground_state": {"method": "r²SCAN+rVV10", "program": "dft", "energy_above_hull_meV_per_atom": 31, "magnetic_order": "none"}, "notes_on_the_results": {"notes": ["No polarisation or barrier is given. The reference is a non-polar structure halfway to the reversed crystal, but it has no gap, or one under 0.15 eV, in r²SCAN+rVV10 (whose gaps are usually too narrow). Each atom is taken straight to a nearby place of its kind in the reversed copy, so routes on which a group turns far, and most on which layers slide, aren't tried.", "Another reference, in space group P2/m, lies 220 meV per atom above the crystal. It gives no polarisation, since it has no gap, or one under 0.15 eV, in r²SCAN+rVV10 (whose gaps are usually too narrow).", "The remaining notes are on the crystal's structure and ground state.", "At its size, the gap in r²SCAN+rVV10 is typically 20 to 40% too narrow, by our tests, and can be under half the real one."]}, "run_times": {"this_property": ["r²SCAN+rVV10 relaxation, 7 runs (8 atoms): from 12 s (100 k-points, 5 steps) to 40 s (432 k-points, 5 steps) on 16 vCPUs, summing to 2.6 min.", "r²SCAN+rVV10 single point (8 atoms, 432 k-points): 14 s on 16 vCPUs (AMD EPYC).", "r²SCAN+rVV10 single point with band energies, 3 runs (8 atoms, 196 k-points): from 8 s (bands at 10 k-points) to 11 s (bands at 303 k-points) on 16 vCPUs (AMD EPYC), summing to 28 s.", "r²SCAN+rVV10 single point with band energies (8 atoms, 196 k-points, bands at 6 k-points): 20 s on 4 vCPUs (AMD EPYC).", "Together these used 54 vCPU-minutes."]}}